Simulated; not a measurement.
{"formula": "SiNF", "space_group": "Pmn2_1", "property": "electronic permittivity and Born charges", "method": {"name": "HSE06 perturbation theory, with the ions held, on the structure from r²SCAN+rVV10", "program": "dft", "known_error": "In our tests of HSE06 on 19 crystals without moments, the electronic permittivity was typically 2% from the measured one, and at worst 35% too low."}, "notes": ["The indices and the reflectance, at normal incidence, hold well below the gap and above the vibrations, and the polarisability is by Clausius and Mossotti's relation. A single permittivity is a mean over directions, and the single index and the reflectance follow from the mean electronic permittivity. The principal indices are listed lowest first, and the birefringence is their spread.", "Tensors have x along a and y in the plane of a and b, and a Born tensor is that of the atom at its site's listed position, with a row for each direction of the field.", "The structure's stability wasn't tested in HSE06.", "The remaining notes are on the crystal's structure and ground state.", "The gap in r²SCAN+rVV10 is typically 20 to 30% too narrow, by our tests."], "caution": "The crystal's structure or ground state is in some doubt; see the notes after the results.", "structure": {"cell": {"a": 2.892, "b": 4.823, "c": 4.829}, "sites": [["Si", "2a", 0, 0.1114, 0], ["N", "2a", 0, 0.984, 0.3332], ["F", "2a", 0, 0.4399, 0.0243]], "relaxed_in": "r²SCAN+rVV10", "starting_structure": "a calculated one from the Alexandria database"}, "values": {"electronic_permittivity": 2.8, "refractive_index": 1.67, "principal_refractive_indices": [1.55, 1.72, 1.741], "birefringence": 0.191, "reflectance_below_the_gap": 0.063, "electronic_polarisability_Å3_per_formula_unit": 3.01, "electronic_permittivity_tensor": [[3.03, 0, 0], [0, 2.4, 0], [0, 0, 2.96]], "born_charges_e": [{"site": "Si", "mean": 3.21, "tensor": [[3.55, 0, 0], [0, 2.6, -0.14], [0, -0.16, 3.47]]}, {"site": "N", "mean": -2.23, "tensor": [[-2.78, 0, 0], [0, -1.17, 0.33], [0, 0.39, -2.73]]}, {"site": "F", "mean": -0.98, "tensor": [[-0.77, 0, 0], [0, -1.43, -0.03], [0, -0.04, -0.75]]}]}, "ground_state": {"method": "r²SCAN+rVV10", "program": "dft", "energy_above_hull_meV_per_atom": 13, "magnetic_order": "none"}, "notes_on_the_results": {"notes": ["Light that passes straight through the layers has indices of 1.720 and 1.741, which differ by 0.022.", "The remaining notes are on the crystal's structure and ground state.", "The crystal lies 13 meV per atom above another structure of this formula, one from our own calculations in space group Pca2_1."]}, "run_times": {"this_property": ["HSE06 single point (6 atoms, 45 k-points): 6 s on 16 vCPUs (Intel Xeon).", "HSE06 DFPT permittivity and Born charges with their ground state (6 atoms, 45 k-points, further k-points of its own for the field's response): 13 s on 16 vCPUs (Intel Xeon).", "Together these used 5.1 vCPU-minutes."]}}